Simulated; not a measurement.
{"formula": "YRh4B4", "space_group": "P4_2/nmc", "property": "a calculation that gave no result", "of": {"calculation": "a search for hops corrected by DFT", "settings": {"ion": "B", "by": "vacancy", "directions": 3}}, "method": {"name": "a search for hops corrected by DFT, for the crystal as relaxed in r²SCAN", "program": "UPET 0.3.1, and the DFT code"}, "notes": ["The remaining notes are on the crystal's structure and ground state.", "A real form can lie above another if it is made at high pressure or temperature. DFT can also misrank two forms, as r²SCAN puts rutile above anatase, and hcp Co above bcc."], "caution": "The crystal's structure or ground state is in some doubt; see the notes after the results.", "structure": {"origin_choice": 2, "cell": {"a": 5.309, "c": 7.416}, "sites": [["Y", "2a", 0.75, 0.25, 0.75], ["Rh", "8g", 0.25, 0.5016, 0.6047], ["B", "8g", 0.25, 0.0799, 0.9003]], "relaxed_in": "r²SCAN", "starting_structure": "a measured one from the Crystallography Open Database"}, "ground_state": {"method": "r²SCAN", "program": "dft", "energy_above_hull_meV_per_atom": 19, "magnetic_order": "none"}, "notes_on_the_results": {"notes": ["No barrier is given for B by vacancies in all three directions, since DFT didn't settle the saddle in 10 steps from the learned potential's structure. The search ran in the learned potential PET-MAD, in a supercell of 72 atoms that repeats every 10.6 Å, with the crystal's lattice held. The vacancy is neutral, since the crystal is a metal. Energies are counted from the vacancy's lowest form, and the potential's values, in the same supercell, are in brackets. Those values and all of the potential's other figures below come from structures that the potential relaxed and DFT didn't. The hop calculated in r²SCAN is one of 3.33 Å along ⟨111⟩, with its saddle at 1.78 eV (2.46). DFT's steps broke off before they had settled the saddle at 1.78 eV, so that energy is only the last step's, and is no result. The potential's own energies, on structures that it relaxed and DFT didn't, give 2.46 eV in this supercell. Taken as they stand, DFT's give a path in all three directions at 1.78 eV. That figure comes from a run that broke down, so it is no result. The path also needs 1 other kind of hop, with a lower saddle, which only the potential calculated. In the supercell the potential has 1.56 eV for the saddle that limits its own easiest path, and on the same structures, with no atom moved, a second potential, PET-OMat, has 1.77 eV.", "The remaining notes are on the crystal's structure and ground state.", "Another structure of this formula, one built by analogy with a form of YIr₄B₄, in space group P4_2/n, lies 13 meV per atom below the crystal."]}, "run_times": {"this_calculation": ["The learned potential PET-MAD, relaxations and nudged elastic bands for a vacancy's hops, then single points of the smaller cell in PET-OMat (71 atoms, at least 4 paths, minima and saddles relaxed again with 287 atoms): 25 min on 16 vCPUs (Intel Xeon).", "The learned potential PET-MAD, finite-difference Hessian to precondition DFT's steps, 2 runs (71 atoms): 81 to 85 s each on 4 vCPUs (AMD EPYC).", "r²SCAN single point, 14 runs (71 atoms, 75 k-points): 79 s to 2.4 min each on 16 vCPUs (AMD EPYC), summing to 26 min.", "Together these used 14 vCPU-hours."]}}